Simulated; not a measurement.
{"formula": "Mg3AgAu", "space_group": "Pm-3m", "property": "Mössbauer parameters", "of": {"nucleus": "197Au"}, "method": {"name": "r²SCAN", "program": "dft", "known_error": "Those of linear gold(I) were 11 to 38% too small, and those of square-planar gold(III) up to 1.9 mm/s off, most of all where the measured one is near zero."}, "notes": ["Spin–orbit coupling is left out, which can move the gradients at and beside Au. In our tests it moved some heavy elements' by next to nothing, and Bi's in Bi₂Se₃ by over half.", "The line was fitted to shifts from −1.47 to +2.45 mm/s, so one outside that range may be further off."], "structure": {"cell": {"a": 6.579}, "sites": [["Mg", "1a", 0, 0, 0], ["Mg", "8g", 0.2644, 0.2644, 0.2644], ["Ag", "3d", 0.5, 0, 0], ["Au", "3c", 0, 0.5, 0.5]], "relaxed_in": "r²SCAN", "starting_structure": "a calculated one from the Alexandria database"}, "values": {"sites": {"Au": {"isomer_shift_mm_per_s": null, "quadrupole_splitting_mm_per_s": -0.78, "Vzz_1e21_V_per_m2": -7.33, "asymmetry": 0, "Vzz_axis": "along ⟨100⟩"}}}, "ground_state": {"method": "r²SCAN", "program": "dft", "energy_above_hull_meV_per_atom": 48, "magnetic_order": "none"}, "notes_on_the_results": {"notes": ["The parameters are for atoms at rest. Velocities are for the γ ray of 77.3 keV. The splitting has the sign of eQVzz, for the ground level's tabulated quadrupole moment Q of +547 mb (Stone, IAEA, INDC(NDS)-0833, 2021).", "At Au the isomer shift comes out as +5.15 mm/s.", "At Au, a coarser mesh of k-points changes the quadrupole splitting by 0.07 mm/s.", "By Löwdin's projections in the DFT code, Au's d orbitals hold 9.83 electrons, and dxy + dx²−y² − (dxz + dyz)/2 − dz² is 0.00, with z along the axis of Vzz. These counts move charge from anions to cations, so they compare only between sites with like neighbours, and to about 0.03 electron. A positive imbalance makes Vzz more positive, but uneven p orbitals, which aren't counted, often outweigh it.", "The isomer shift is against a source in Pt, from the density at the nucleus by a straight line that is fitted to the measured shifts of 12 sites. It misses those by nearly a fifth of their range, so the shift isn't given as a value."]}, "run_times": {"this_property": ["r²SCAN single point with electric field gradients (15 atoms, 686 k-points): 29 s on 4 vCPUs (Intel Xeon).", "r²SCAN single point with electric field gradients on a coarser k-mesh as a check (15 atoms, 500 k-points): 43 s on 4 vCPUs (Intel Xeon).", "r²SCAN single point (15 atoms, 500 k-points): 34 s on 4 vCPUs (Intel Xeon).", "Together these used 7.1 vCPU-minutes."]}}